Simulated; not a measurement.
{"material": "amorphous SiO₂/largely crystalline HfO₂ with an oxide layer of 75% W and 25% Sr", "family": "dipole layers between amorphous silica and largely crystalline hafnia", "design": {"dopant": "W", "codopant": "Sr", "share": 25}, "added_cations_1e14_per_cm2": {"Sr": 1.81, "W": 5.44}, "method": "Learned potentials made this structure. NEP89 quenched the two films, and PET-MAD relaxed them, and then, with every mass set to 25 u, melted the middle of the stack at 5000 K, held it at 3200 K for 4.5 ps, cooled it to 1400 K in 9 ps and then to 100 K, and relaxed it. r²SCAN at 500 eV (PAW, Γ point, dipole correction) then relaxed it for up to 12 steps, towards 0.12 eV/Å. Atoms tagged 0 stayed where the potentials put them, and those tagged 2 moved as one body. The undoped stacks' and crystalline oxides' values were calculated beforehand in the DFT code, with the same PAW files. A threshold shift is the vacuum step of a blank, which is the same stack with a layer of HfO₂, less this stack's.", "check_against_measurements": "This method missed its check: for six elements, differences between mean shifts were 0.32 V off, where 0.25 was allowed and predicting no change gives 0.44. That supports a large change's direction, and not its size. The other quantities are unchecked. Measured with Sr alone, in other stacks: the most negative of five caps of unknown dose (Kirsch et al., Applied Physics Letters, 2008), whose shifts were 0.25 to 0.6 V in size (Sivasubramani et al., VLSI Symposium 2007). No measured shift was compared for W.", "limits": "There is no silicon channel, gate metal or fixed charge, and the layer was put at the interface by hand. The potentials have no explicit long-range electrostatics. PET-MAD's energies favour large dipoles more than r²SCAN's do, so it probably exaggerates differences between layers. The slab's free faces can set its gap. The melt's height is fixed by an assumed volume for each oxide, which the added thickness mostly repeats.", "note": "This is one small glass. Its step scatters from glass to glass by 0.6 to 1.2 V, depending on the layer, so only the mean of many is a prediction. A state's shares are as the DFT code divides it among the atoms, and another division would give other shares.", "zero_of_the_shifts": "The blank only adds HfO₂ to HfO₂, which should shift nothing, yet its vacuum step lies 0.26 ± 0.05 V from that of the stack with no layer, for an unknown cause. So the zero of these shifts is unsure by about that much, and those from the blank were mostly more negative than the measured ones.", "threshold_shift_of_all_cells_V": {"mean": -0.501, "standard_error": 0.077, "cells": 128, "mean_from_the_stack_with_no_layer": -0.236}, "r2SCAN": {"vacuum_step_hafnia_less_silica_eV": -0.761, "slab_gap_eV": 3.354, "highest_filled_state_shares": {"O": 0.95, "Si": 0.0, "Hf": 0.05, "Sr": 0.0, "W": 0.0}, "lowest_empty_state_shares": {"O": 0.36, "Si": 0.0, "Hf": 0.03, "Sr": 0.0, "W": 0.61}, "threshold_shift_V": -0.862, "largest_force_left_eV_per_angstrom": 0.082, "dopants": {"Sr": {"effective_coordination_number": 5.29, "oxygen_bond_angstrom": 2.587, "share_of_its_oxygens_on_Si": 0.08, "share_of_its_oxygens_on_Hf": 0.33}, "W": {"effective_coordination_number": 4.31, "oxygen_bond_angstrom": 1.817, "share_of_its_oxygens_on_Si": 0.0, "share_of_its_oxygens_on_Hf": 0.48}}, "Si_O_Si_bridges": 48, "oxygens_on_one_Si": 0, "O_O_bonds": 0}, "structure_from_the_learned_potentials": {"cell_angstrom": [10.5, 10.5, 30.0], "elements": "O Si O Si O O O Si Si Si Si O O O O O O O Si O O O O O O O O Si Si O O O Si Si Si Si O O O O O Si O Si Si O O Si O O O Si Si Si O O Si O O O O O O O O O O Si Si O O Si O O O O Hf O Hf O Hf O O O O O O O Hf O O O O Hf O Hf Hf Hf Hf Hf O O O O O O O O Hf Hf O O O O O O O O Hf Hf O O Hf O Hf O O Hf O Hf O Hf O O Hf O Hf O Hf Hf O Hf O O O Sr O O O O O O O O O W O W O Sr O O W O O O W O O W W O", "tags": "1110001101110111100011001101110100101100111100011110000000010000010000011221121111111212211212212211222212111121112221121222222221121121221211221111111111111111111111111111", "positions_angstrom": [[8.348, 5.387, 11.914], [3.471, 2.234, 11.829], [6.532, 2.312, 9.886], [8.991, 2.382, 6.202], [5.299, 9.043, 7.101], [9.316, 6.219, 5.116], [2.455, 1.181, 12.556], [8.92, 0.846, 11.33], [4.609, 7.704, 7.684], [2.146, 4.847, 11.219], [6.378, 2.404, 11.505], [1.76, 0.148, 10.228], [9.418, 9.768, 7.463], [10.394, 1.343, 11.82], [7.154, 5.27, 9.596], [2.999, 6.262, 11.196], [4.375, 5.162, 9.35], [3.86, 3.095, 7.989], [1.38, 1.75, 6.561], [6.755, 5.609, 5.108], [1.764, 9.891, 17.321], [4.51, 7.707, 9.32], [10.026, 8.776, 5.115], [5.055, 3.831, 5.85], [6.289, 3.961, 11.842], [8.774, 1.091, 9.743], [8.08, 2.36, 7.556], [4.399, 6.447, 10.352], [9.797, 5.813, 11.298], [0.623, 5.008, 11.77], [10.437, 7.407, 7.314], [7.742, 1.678, 12.138], [5.292, 5.45, 5.782], [2.692, 6.386, 6.133], [2.713, 0.988, 9.241], [8.342, 5.941, 8.742], [5.696, 6.411, 11.346], [9.681, 5.714, 9.67], [0.071, 2.704, 6.474], [8.96, 0.892, 5.497], [1.986, 4.336, 9.667], [1.272, 0.425, 11.75], [1.703, 4.587, 15.172], [10.106, 8.775, 11.343], [9.948, 10.167, 5.965], [8.339, 5.241, 7.301], [8.464, 3.611, 5.283], [7.512, 1.541, 8.83], [8.818, 9.752, 11.625], [0.832, 9.435, 12.186], [5.012, 1.823, 12.161], [4.161, 2.634, 6.467], [5.199, 0.071, 7.616], [8.218, 5.172, 5.682], [0.951, 0.298, 5.963], [2.693, 2.35, 5.795], [10.4, 7.28, 5.683], [2.547, 5.174, 7.226], [3.906, 0.121, 8.594], [10.315, 8.706, 9.724], [8.208, 7.57, 8.582], [5.4, 6.366, 7.149], [3.919, 6.022, 5.099], [6.625, 0.3, 8.324], [1.715, 1.569, 8.124], [3.366, 2.077, 10.231], [4.995, 1.237, 6.49], [9.597, 8.398, 8.313], [3.162, 4.442, 8.554], [3.12, 7.67, 7.027], [1.366, 6.71, 5.281], [6.882, 5.3, 11.198], [2.581, 0.926, 19.132], [1.761, 9.711, 24.897], [1.762, 6.213, 24.901], [7.178, 7.874, 19.647], [3.753, 4.475, 20.805], [1.76, 2.711, 24.898], [6.525, 9.855, 19.448], [0.045, 6.111, 21.256], [3.895, 0.966, 20.795], [2.794, 6.301, 20.995], [2.422, 4.489, 19.298], [5.332, 6.39, 21.039], [2.745, 2.666, 20.985], [4.166, 4.464, 22.888], [4.574, 9.126, 18.846], [9.416, 4.469, 22.887], [2.912, 7.962, 24.473], [5.268, 9.751, 21.201], [0.044, 0.955, 19.308], [9.42, 7.961, 22.888], [7.084, 9.421, 17.459], [2.908, 0.962, 24.47], [6.687, 0.964, 23.084], [1.213, 6.194, 19.559], [0.326, 9.711, 23.368], [5.577, 6.213, 23.372], [3.808, 8.113, 20.618], [8.966, 7.957, 20.86], [9.413, 0.968, 22.885], [1.441, 4.464, 23.083], [9.452, 9.715, 24.836], [9.45, 2.716, 24.838], [7.998, 6.137, 21.042], [9.454, 6.213, 24.843], [7.638, 4.591, 19.191], [5.119, 8.995, 13.316], [3.732, 0.08, 17.647], [9.162, 4.46, 20.778], [6.691, 4.465, 23.082], [1.304, 2.886, 17.392], [9.54, 8.365, 15.213], [7.995, 9.767, 20.948], [4.162, 0.963, 22.887], [7.013, 6.213, 24.901], [4.203, 9.714, 24.845], [2.63, 9.703, 20.957], [6.551, 2.73, 19.54], [8.158, 0.964, 24.469], [0.192, 0.423, 15.005], [4.203, 6.211, 24.841], [8.162, 7.962, 24.472], [1.446, 7.963, 23.082], [2.909, 4.461, 24.472], [7.01, 2.715, 24.899], [6.693, 7.962, 23.084], [5.573, 2.714, 23.371], [7.012, 9.712, 24.898], [9.141, 0.988, 20.76], [6.939, 7.95, 15.275], [5.574, 9.712, 23.372], [0.05, 2.723, 21.225], [10.485, 9.739, 21.242], [0.323, 2.714, 23.368], [5.246, 4.421, 19.5], [8.16, 4.464, 24.471], [1.437, 0.962, 23.081], [1.261, 2.71, 19.495], [0.325, 6.214, 23.372], [5.308, 2.561, 21.227], [1.097, 9.637, 19.488], [4.168, 7.969, 22.89], [4.2, 2.713, 24.84], [5.142, 1.082, 19.087], [8.491, 2.066, 14.864], [1.057, 5.991, 17.414], [8.016, 2.77, 20.976], [1.742, 8.399, 15.146], [6.741, 0.29, 14.813], [9.749, 9.349, 17.392], [4.38, 9.326, 16.06], [9.942, 7.3, 11.886], [7.694, 1.032, 19.226], [4.155, 1.656, 16.419], [0.526, 9.432, 15.866], [10.375, 7.916, 19.449], [0.701, 4.368, 16.552], [10.417, 4.378, 19.226], [3.298, 6.876, 16.62], [9.581, 3.973, 15.939], [5.588, 6.584, 18.147], [8.309, 8.311, 16.671], [2.378, 7.872, 19.098], [6.18, 3.055, 14.676], [2.983, 3.76, 12.115], [5.777, 9.318, 14.859], [6.518, 2.911, 17.408], [4.418, 4.64, 16.291], [5.256, 3.106, 16.162], [6.488, 6.048, 19.546], [8.406, 6.805, 17.472]]}, "structure_after_r2SCAN": {"cell_angstrom": [10.5, 10.5, 30.0], "elements": "O Si O Si O O O Si Si Si Si O O O O O O O Si O O O O O O O O Si Si O O O Si Si Si Si O O O O O Si O Si Si O O Si O O O Si Si Si O O Si O O O O O O O O O O Si Si O O Si O O O O Hf O Hf O Hf O O O O O O O Hf O O O O Hf O Hf Hf Hf Hf Hf O O O O O O O O Hf Hf O O O O O O O O Hf Hf O O Hf O Hf O O Hf O Hf O Hf O O Hf O Hf O Hf Hf O Hf O O O Sr O O O O O O O O O W O W O Sr O O W O O O W O O W W O", "tags": "1110001101110111100011001101110100101100111100011110000000010000010000011221121111111212211212212211222212111121112221121222222221121121221211221111111111111111111111111111", "positions_angstrom": [[8.342, 5.362, 11.899], [3.462, 2.236, 11.819], [6.522, 2.313, 9.869], [8.991, 2.382, 6.202], [5.299, 9.043, 7.101], [9.316, 6.219, 5.116], [2.44, 1.191, 12.544], [8.908, 0.837, 11.309], [4.609, 7.704, 7.684], [2.142, 4.852, 11.215], [6.36, 2.403, 11.486], [1.747, 0.152, 10.229], [9.418, 9.768, 7.463], [10.376, 1.339, 11.808], [7.143, 5.287, 9.588], [2.988, 6.27, 11.189], [4.372, 5.163, 9.352], [3.86, 3.095, 7.989], [1.38, 1.75, 6.561], [6.755, 5.609, 5.108], [1.831, 9.816, 17.129], [4.511, 7.706, 9.316], [10.026, 8.776, 5.115], [5.055, 3.831, 5.85], [6.271, 3.961, 11.808], [8.773, 1.088, 9.725], [8.08, 2.36, 7.556], [4.39, 6.45, 10.352], [9.79, 5.805, 11.293], [0.617, 5.006, 11.763], [10.437, 7.407, 7.314], [7.731, 1.681, 12.104], [5.292, 5.45, 5.782], [2.692, 6.386, 6.133], [2.708, 0.982, 9.244], [8.342, 5.941, 8.742], [5.687, 6.414, 11.345], [9.679, 5.705, 9.663], [0.071, 2.704, 6.474], [8.96, 0.892, 5.497], [1.984, 4.338, 9.662], [1.259, 0.425, 11.753], [1.7, 4.412, 14.948], [10.095, 8.77, 11.336], [9.948, 10.167, 5.965], [8.339, 5.241, 7.301], [8.464, 3.611, 5.283], [7.508, 1.542, 8.825], [8.803, 9.747, 11.605], [0.82, 9.429, 12.174], [5.002, 1.821, 12.148], [4.161, 2.634, 6.467], [5.199, 0.071, 7.616], [8.218, 5.172, 5.682], [0.951, 0.298, 5.963], [2.693, 2.35, 5.795], [10.4, 7.28, 5.683], [2.547, 5.174, 7.226], [3.906, 0.121, 8.594], [10.32, 8.7, 9.719], [8.208, 7.57, 8.582], [5.4, 6.366, 7.149], [3.919, 6.022, 5.099], [6.625, 0.3, 8.324], [1.715, 1.569, 8.124], [3.362, 2.078, 10.222], [4.995, 1.237, 6.49], [9.597, 8.398, 8.313], [3.162, 4.442, 8.554], [3.12, 7.67, 7.027], [1.366, 6.71, 5.281], [6.872, 5.304, 11.189], [2.521, 0.897, 18.939], [1.629, 9.639, 24.729], [1.63, 6.141, 24.734], [7.13, 7.778, 19.479], [3.645, 4.403, 20.645], [1.627, 2.639, 24.73], [6.455, 9.761, 19.298], [-0.072, 6.055, 21.079], [3.786, 0.904, 20.625], [2.673, 6.226, 20.831], [2.361, 4.41, 19.117], [5.214, 6.36, 20.858], [2.632, 2.598, 20.83], [4.034, 4.392, 22.72], [4.51, 9.036, 18.643], [9.283, 4.397, 22.719], [2.78, 7.89, 24.305], [5.157, 9.669, 21.024], [-0.036, 0.88, 19.129], [9.287, 7.889, 22.72], [7.18, 9.334, 17.341], [2.776, 0.89, 24.302], [6.554, 0.892, 22.916], [1.131, 6.115, 19.382], [0.194, 9.639, 23.2], [5.444, 6.141, 23.204], [3.698, 8.051, 20.457], [8.891, 7.874, 20.696], [9.28, 0.896, 22.717], [1.309, 4.392, 22.915], [9.32, 9.643, 24.668], [9.318, 2.644, 24.67], [7.884, 6.05, 20.903], [9.322, 6.141, 24.676], [7.575, 4.53, 19.022], [5.347, 9.208, 13.142], [3.727, 0.08, 17.469], [9.08, 4.385, 20.606], [6.558, 4.392, 22.914], [1.217, 2.811, 17.221], [9.619, 8.431, 14.977], [7.9, 9.681, 20.795], [4.03, 0.891, 22.72], [6.881, 6.141, 24.733], [4.071, 9.642, 24.678], [2.52, 9.645, 20.748], [6.464, 2.654, 19.401], [8.025, 0.892, 24.302], [0.391, 0.426, 14.784], [4.071, 6.139, 24.673], [8.03, 7.89, 24.304], [1.314, 7.89, 22.914], [2.776, 4.389, 24.304], [6.878, 2.643, 24.731], [6.561, 7.89, 22.916], [5.44, 2.642, 23.204], [6.88, 9.64, 24.73], [9.055, 0.907, 20.592], [7.058, 7.966, 15.076], [5.442, 9.64, 23.205], [-0.06, 2.654, 21.041], [10.384, 9.657, 21.048], [0.191, 2.642, 23.201], [5.182, 4.363, 19.384], [8.028, 4.392, 24.303], [1.305, 0.89, 22.913], [1.18, 2.635, 19.316], [0.193, 6.142, 23.204], [5.192, 2.483, 21.058], [1.0, 9.556, 19.27], [4.036, 7.897, 22.723], [4.068, 2.641, 24.672], [5.076, 1.001, 18.918], [8.551, 2.171, 14.736], [1.119, 5.938, 17.213], [7.916, 2.703, 20.821], [1.869, 8.376, 14.934], [6.943, 0.336, 14.83], [9.895, 9.301, 17.196], [4.517, 9.369, 15.898], [9.911, 7.296, 11.87], [7.607, 0.953, 19.087], [4.122, 1.657, 16.215], [0.637, 9.408, 15.618], [10.289, 7.837, 19.266], [0.727, 4.329, 16.36], [10.353, 4.333, 19.054], [3.417, 6.962, 16.607], [9.571, 4.065, 15.777], [5.628, 6.479, 17.94], [8.422, 8.306, 16.491], [2.305, 7.789, 18.922], [6.203, 3.086, 14.545], [2.985, 3.765, 12.096], [5.941, 9.389, 14.733], [6.438, 2.887, 17.288], [4.371, 4.631, 16.154], [5.227, 3.11, 16.002], [6.422, 5.968, 19.408], [8.542, 6.78, 17.231]]}, "run_times": ["melt and quench of 2 cells with the learned potential PET-MAD, 64 runs (172 atoms): 2,326 to 5,954 s each on 4 vCPUs (AMD EPYC, Intel Xeon).", "r²SCAN relaxation, 128 runs (172 atoms): 147 to 1,812 s each on 16 vCPUs (AMD EPYC, Intel Xeon).", "HSE06 single point, 4 runs (172 atoms): 486 to 867 s each on 16 vCPUs (AMD EPYC, Intel Xeon)."]}